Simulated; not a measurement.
{"formula": "GdTe3", "space_group": "Cmcm", "property": "plasma frequency and Fermi velocity", "method": {"name": "r²SCAN+rVV10", "program": "The DFT code and BoltzTraP2 26.3.1", "known_error": "In our tests on 28 metals, its plasma frequencies missed the measured ones by 13% in the median and were mostly too high, most of all in the magnets Fe and FeSn, at 1.7 and 2.6 times the measured."}, "notes": ["BoltzTraP2 interpolated the bands from 2398 irreducible k-points. The sums over the Fermi surface are at 300 K, without spin–orbit coupling. The plasma frequency is Drude's, unscreened. All electrons are taken to have one mean free path λ, which isn't calculated. Correlations that make electrons heavier are left out.", "These are the figures of the magnetic order that is given, and can change much with that order."], "caution": "The crystal's structure or ground state is in some doubt; see the notes after the results.", "structure": {"cell": {"a": 4.293, "b": 25.854, "c": 4.368}, "sites": [["Gd", "4c", 0, 0.17, 0.25], ["Te", "4c", 0, 0.2946, 0.25], ["Te", "4c", 0, 0.5725, 0.25], ["Te", "4c", 0, 0.9273, 0.25]], "relaxed_in": "r²SCAN+rVV10", "starting_structure": "a calculated one from the Open Quantum Materials Database"}, "values": {"plasma_frequency_eV": 5.83, "rms_fermi_velocity_1e5_m_per_s": 14.4, "resistivity_times_mean_free_path_1e-16_ohm_m2": 21.2, "lowest_plasma_frequency_eV": 0.73, "highest_plasma_frequency_eV": 7.21, "resistivity_times_mean_free_path_along_best_axis_1e-16_ohm_m2": 13.9, "resistivity_times_mean_free_path_along_worst_axis_1e-16_ohm_m2": null}, "ground_state": {"method": "r²SCAN+rVV10", "program": "dft", "energy_above_hull_meV_per_atom": 0, "magnetic_order": "antiferromagnetic"}, "notes_on_the_results": {"notes": ["The plasma frequency is 7.21 eV along c, 7.03 along a and 0.73 along b, with a root mean square of 5.83. On their own k-mesh, these sums have 0.19 states per eV and atom at the Fermi level.", "The resistivity times λ is 13.9 × 10⁻¹⁶ Ω m² along c, 14.5 along a and 1100 along b, with a harmonic mean of 21.2. A product of over 999 isn't given as a value, since it is only rough, and the k-mesh's noise can make it far too low.", "The remaining notes are on the crystal's structure and ground state.", "r²SCAN+rVV10 can choose the wrong magnetic order in a metal."]}, "run_times": {"this_property": ["r²SCAN+rVV10 single point with band energies, 13 runs (16 atoms, 240 k-points, spin-polarised): from 59 s (bands at 52 k-points) to 3.1 min (bands at 599 k-points) on 16 vCPUs (AMD EPYC), summing to 28 min.", "BoltzTraP2, band interpolation and Boltzmann transport, 5 runs (16 atoms, 12 bands): from 11 s (52 irreducible k-points) to 48 s (2,398 irreducible k-points) on 4 vCPUs (AMD EPYC), summing to 1.8 min.", "Together these used 7.5 vCPU-hours."]}}